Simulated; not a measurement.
{"material": "amorphous Hf₇₆Y₁₈La₆ oxide", "nominal_atomic_percent": {"Hf": 26.39, "La": 2.08, "O": 65.28, "Y": 6.25}, "how_its_cells_were_made": "The learned potential PET-MAD-S 1.6 cooled 6 melts of about 98 atoms (starting temperature 4300 to 4500 K) at 94 to 300 K/ps, with its pressure corrected to DFT's, to 45% of their starting temperature, and then to 300 K in a few ps. VASP, in r²SCAN+rVV10 without spin, then relaxed each glass's atoms and volume at 0 K. Springs kept the hot anions from pairing. So fast a quench leaves more disorder than a real glass has, and the composition may really crystallise or unmix.", "cell": "Number 2 of 6. One cell's values scatter about the glass's.", "atoms_in_the_cell": {"Hf": 26, "La": 2, "O": 64, "Y": 6}, "structure": {"method": "A learned potential's quench, last relaxed in r²SCAN+rVV10 by our DFT code.", "cubic_cell_side_angstrom": 10.65, "positions_angstrom": {"Hf": [[3.37, 7.34, 1.43], [1.94, 9.99, 3.39], [7.0, 0.55, 6.07], [1.43, 1.43, 8.42], [9.46, 7.13, 9.15], [7.59, 4.13, 6.87], [4.7, 1.75, 8.58], [0.38, 9.38, 0.19], [7.16, 7.44, 6.51], [5.81, 6.36, 9.46], [0.38, 4.46, 6.74], [5.25, 5.93, 4.05], [4.17, 4.24, 6.77], [4.4, 3.87, 0.96], [9.59, 3.94, 9.61], [8.79, 4.74, 3.92], [8.97, 1.01, 9.04], [0.38, 7.2, 4.07], [5.87, 2.77, 4.01], [10.31, 9.29, 6.64], [6.56, 9.55, 9.73], [9.25, 9.71, 3.57], [2.66, 6.98, 5.96], [2.97, 1.29, 5.64], [0.65, 2.1, 1.52], [2.61, 6.52, 9.15]], "La": [[7.44, 1.31, 1.53], [5.47, 9.37, 3.44]], "O": [[8.1, 5.82, 5.58], [4.86, 7.39, 5.51], [0.02, 8.87, 8.87], [10.28, 0.6, 7.49], [5.87, 4.57, 5.47], [6.52, 9.25, 5.7], [0.76, 5.41, 4.91], [5.18, 2.42, 10.4], [2.99, 5.4, 0.29], [8.4, 2.84, 8.25], [8.33, 10.33, 10.41], [0.47, 3.22, 8.39], [5.16, 2.08, 2.2], [7.76, 8.96, 2.58], [3.44, 5.33, 5.07], [4.29, 5.51, 8.4], [9.38, 8.17, 4.87], [9.79, 7.83, 0.45], [8.83, 2.33, 0.0], [2.89, 1.42, 9.72], [6.95, 5.86, 7.86], [0.74, 7.65, 6.26], [1.83, 7.99, 0.17], [7.27, 0.25, 8.13], [0.36, 3.73, 0.38], [2.15, 5.38, 7.28], [7.16, 2.48, 5.69], [4.56, 4.42, 2.91], [4.32, 7.51, 10.25], [9.73, 0.84, 2.63], [9.46, 5.23, 7.87], [8.84, 0.06, 5.36], [5.87, 5.17, 0.39], [5.86, 10.22, 0.88], [7.13, 5.83, 3.28], [7.32, 7.67, 10.15], [0.61, 6.14, 9.39], [4.02, 2.84, 4.98], [6.46, 0.78, 4.0], [5.97, 8.2, 8.11], [2.98, 7.9, 7.71], [3.59, 10.26, 4.71], [3.46, 9.3, 2.09], [0.24, 0.78, 10.04], [3.17, 2.63, 7.52], [5.07, 7.22, 2.48], [2.57, 2.85, 1.61], [5.71, 3.35, 7.75], [1.88, 1.38, 3.79], [9.41, 3.66, 5.63], [1.95, 6.22, 2.55], [4.97, 0.86, 6.62], [8.71, 8.19, 7.48], [0.25, 8.84, 2.63], [0.08, 3.33, 3.09], [8.9, 5.56, 10.56], [2.26, 8.04, 4.27], [7.68, 3.27, 3.13], [1.33, 2.8, 5.83], [0.54, 10.17, 4.94], [9.73, 6.13, 2.75], [2.34, 0.11, 7.19], [4.8, 10.42, 9.12], [1.56, 0.15, 1.42]], "Y": [[2.25, 3.94, 3.71], [0.52, 5.85, 0.96], [4.43, 9.4, 7.1], [3.87, 0.64, 0.84], [7.86, 6.94, 1.54], [10.34, 1.76, 4.76]]}}, "density": {"method": "The volume that VASP's r²SCAN+rVV10 gave after the learned potential's quench.", "known_error": "It was 4% from the measured density (root mean square) in 45 oxide glasses and dense films.", "g_per_cm3": 8.9}, "thermal_conductivity": {"method": "Calculated by the harmonic theory of Allen and Feldman, in r²SCAN+rVV10 without spin, by our plane-wave PAW DFT code. That relaxed the cell's atoms again at its volume, to 0.003 eV/Å, and found its force constants by perturbation theory, at 500 eV and Γ. They were interpolated to 4×4×4 wavevectors, with the long-ranged forces of the Born charges. A mode's diffusivity sums its couplings to the others by the heat flux, and we gave that sum's delta function a Gaussian's standard deviation of 1.1 meV, which is four spacings of the lower half of the modes. The modes have Bose–Einstein statistics, and the structure is frozen at every temperature. Anharmonicity, the long free paths of sound waves, any electrons' heat and a film's interfaces are left out.", "known_error": "It usually reads low, and it failed its check on films. For about 55 bulk oxide glasses at room temperature, it gave a median 0.8 of the measured value, and 0.65 to 1.1 for eight in ten. About a quarter of those were measured as diffusivities, which we multiplied by our own heat capacities. For 19 oxide and nitride films the median was 0.8 too, but that range was 0.5 to 1.6, and it predicted the changes between one laboratory's films no better than assuming none. In–Zn and In–Ga–Zn oxides read 0.45 to 0.75, and no oxide of Hf or Zr could be checked. Other temperatures are nearly unchecked, and the cold values can be much lower still, as Si₃N₄'s was at 100 K.", "cautions": ["Some of these results are doubtful; see the notes after them."], "at_300_k_w_per_m_k": 0.877, "along_x_y_and_z_at_300_k_w_per_m_k": [0.864, 0.875, 0.893], "by_temperature_w_per_m_k": {"100 K": 0.427, "150 K": 0.594, "200 K": 0.721, "250 K": 0.813, "300 K": 0.877, "400 K": 0.957, "500 K": 1.0, "600 K": 1.03}, "notes_on_the_results": {"cautions": ["In this cell, the Bragg reflections are near or over our limit for a glass, so there may be some crystalline order."]}}, "dielectric_response": {"method": "Perturbation theory in r²SCAN+rVV10 by our DFT code, on a shifted 2×2×2 mesh, with the ions' part from the harmonic modes at Γ. One soft mode can dominate that part in a cell.", "known_error": "These weren't themselves checked against measurements. In 356 oxide cells both constants were a median 2% above those of a method in VASP, whose static constant erred by about 25% against measured oxides. That one was 1.6 to 1.8 times too high for five of nine films with much La or Zr, and only 0.4 to 0.6 of the four highest measured constants, those of Nb₂O₅, SrTa₂O₆, LaLuO₃ and a bismuth borate.", "electronic_dielectric_constant": 4.46, "static_dielectric_constant": 22.9, "mean_born_charges_e": {"Hf": 4.97, "La": 4.34, "O": -2.52, "Y": 3.88}}, "notes_on_the_results": {"remarks": ["1 of the 6 melts showed Bragg peaks at first, and ended amorphous only when cooled again, faster."]}, "run_times": ["r²SCAN+rVV10 relaxation, perturbation theory with a field and Allen–Feldman sums in our DFT code (98 atoms): 779 s on 16 vCPUs (AMD EPYC)."]}